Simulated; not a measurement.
{"formula": "CoAuSb2", "space_group": "P-3m1", "property": "Mössbauer parameters", "of": {"nucleus": "121Sb"}, "method": {"name": "r²SCAN", "program": "dft", "known_error": "In our tests its isomer shifts missed 16 measured ones by 0.5 mm/s on average, and its quadrupole couplings missed 83 measured ones of various elements, three of them Sb's, by 10% in the median."}, "notes": ["The parameters are for atoms at rest. Velocities are for the γ ray of 37.13 keV. The coupling is eQVzz, for the ground level's tabulated quadrupole moment Q of −543 mb (Stone, IAEA, INDC(NDS)-0833, 2021).", "The hyperfine field rests on the calculated magnetic order, leaves out its orbital and dipolar parts, and isn't given as a value. At Sb in Pd₂MnSb it was 15% too large (Phys. Rev. C 13, OSTI 7362589).", "The isomer shift is against InSb, from the density at the nucleus by a straight line that is fitted to the measured shifts of 16 sites. In our tests that line put InSb itself at +0.47 mm/s, and not at zero. How well it ranks similar crystals hasn't been tested.", "Spin–orbit coupling is left out, which can move the gradients at and beside Au and Sb. In our tests it moved some heavy elements' by next to nothing, and Bi's in Bi₂Se₃ by over half.", "The gradients are those of the magnetic state, whose order, uneven filling of the orbitals or slight distortion can give a site a gradient or an asymmetry that the structure's symmetry forbids.", "The remaining notes are on the crystal's structure and ground state.", "r²SCAN puts the magnetic metals Cr, Fe and Co too low in energy beside many of their compounds, so one that has been made can seem unstable, most of all where that element is among its competing phases.", "r²SCAN can give a metal moments that are too large, or that the real one lacks, and can choose the wrong order."], "caution": "The crystal's structure or ground state is in some doubt; see the notes after the results.", "structure": {"cell": {"a": 4.12, "c": 5.422}, "sites": [["Co", "1a", 0, 0, 0], ["Au", "1b", 0, 0, 0.5], ["Sb", "2d", "1/3", "2/3", 0.1985]], "relaxed_in": "r²SCAN", "starting_structure": "a calculated one, made by putting other elements into a structure from the Materials Project or the Crystallography Open Database and relaxing it with the learned potential PET-OMat"}, "values": {"sites": {"Sb": {"isomer_shift_mm_per_s": -0.35, "quadrupole_coupling_mm_per_s": -4.29, "Vzz_1e21_V_per_m2": 9.78, "asymmetry": 0, "Vzz_axis": "along c", "contact_hyperfine_field_T": null}}}, "ground_state": {"method": "r²SCAN", "program": "dft", "energy_above_hull_meV_per_atom": 89, "magnetic_order": "ferromagnetic", "kind_of_order_is_decided_in_this_method": false}, "notes_on_the_results": {"notes": ["At Sb the calculation gives a contact hyperfine field of +34.6 T, counted as positive along the crystal's net spin moment.", "By Löwdin's projections, Sb's valence shell holds 1.74 s and 3.44 p electrons, of which the p orbital along the axis of Vzz holds 1.10 electrons, and the two across it 1.17 each on average. These counts move charge from anions to cations, so they compare only between sites with like neighbours, and to about 0.03 electron. In our tests an imbalance of under 0.2 electron followed the gradient poorly. In a few test crystals an s electron was worth about −19 mm/s of shift, and a p electron +1.", "The remaining notes are on the crystal's structure and ground state.", "The magnetic order is undecided, since the lowest states are too close to rank with confidence."]}, "run_times": {"this_property": ["r²SCAN single point with electric field gradients, 2 runs (4 atoms, spin-polarised): 81 s (6,000 k-points) and 4.2 min (13,122 k-points) on 16 vCPUs (Intel Xeon).", "r²SCAN single point (4 atoms, 3,600 k-points, spin-polarised): 25 s on 16 vCPUs (AMD EPYC).", "Together these used 95 vCPU-minutes."]}}